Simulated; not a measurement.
{"formula": "ZnInGaO4", "space_group": "R3m", "property": "point defect", "of": {"defect": "Be on In's site"}, "method": {"name": "r²SCAN supercell at one k-point, searched from several starting structures in PBEsol, corrected for its size, and set against HSE06's band edges, with the energies of the states that are stable or nearly so from a larger supercell of 175 atoms", "program": "VASP 6.6.1, with our DFT code for the band edges and the permittivity, and pydefect 0.10.1 for the correction", "known_error": "Twenty-four acceptors' levels were 0.26 eV from measured ones on average, and mostly too deep, and localised holes were up to 0.8 eV too deep; formation energies were 0.5 eV off for Schottky and Frenkel pairs, nearly all in halides, and a like calculation of neutral oxygen vacancies was 0.8 eV off; those tests had no larger supercell, with which 21 acceptors' error fell from 0.22 to 0.16 eV."}, "notes": ["Charges from +3 to −1 were calculated, in a supercell of 63 atoms whose images lie 9.9 Å apart. There, at one mean-value k-point, away from Γ, VASP relaxed 26 defect structures with PBEsol, and then, with r²SCAN, the best at each charge that the defect held. A relaxation stops, often at its first step in the second functional, once it is predicted to gain under 4 meV more in the first or 8 meV in the second, and that gain is counted. One that runs out of steps may have up to 50 meV left. The size correction (after Kumagai and Oba) uses a static permittivity of 9.4 to 13.0 by axis.", "O₂ is taken as no richer than at 1000 K and 1 bar, and all else is at 0 K.", "The remaining notes are on the crystal's structure and ground state.", "The gap of an oxide of Zn, Cd, In or tetravalent Sn in r²SCAN is often half the real one."], "caution": "Some of these results are doubtful; see the notes after them.", "values": {"host_band_gap_eV": 3.01, "stable_charges": [3, 2, 0, -1], "further_charges_may_be_stable": true, "transition_levels": [{"charges": "+3/+2", "above_valence_band_eV": 0.19, "below_conduction_band_eV": 2.82}, {"charges": "+2/0", "above_valence_band_eV": 0.85, "below_conduction_band_eV": 2.16}, {"charges": "0/-1", "above_valence_band_eV": 0.98, "below_conduction_band_eV": 2.03, "kind": "hole localised at the defect"}], "formation_energy_with_fermi_level_at_valence_band_top_eV": {"+3": 1.74, "+2": 1.93, "+1": 2.81, "0": 3.62, "-1": 4.6}, "formation_energy_with_fermi_level_in_mid_gap_eV": 3.1, "growth_for_these_energies": {"favours_the_defect": "most", "chemical_potentials_from_elements_at_0_K_eV": {"Be": -4.86, "In": -2.98}, "in_equilibrium_with": ["the phases into which the crystal would decompose, in its place", "O₂ gas at 1000 K and 1 bar", "solid In₂O₃ from the Materials Project", "solid BeO from the Materials Project"]}, "unpaired_electrons": {"+3": 0, "+2": 1, "0": 1, "-1": 0}, "capture_of_a_carrier": {"charge_before": 0, "captures": "electron", "zero_phonon_line_eV": 2.03, "relaxation_energy_eV": 1.0, "mean_phonon_energy_meV": 51, "huang_rhys_factor": 19.6, "classical_barrier_to_nonradiative_capture_eV": 0.26, "emission_peak_if_radiative_eV": 1.03, "emission_width_at_300_K_eV": 0.61}}, "structure": {"cell": {"a": 3.311, "c": 25.764}, "sites": [["Zn", "3a", 0, 0, 0], ["In", "3a", 0, 0, 0.2157], ["Ga", "3a", 0, 0, 0.4316], ["O", "3a", 0, 0, 0.0977], ["O", "3a", 0, 0, 0.3553], ["O", "3a", 0, 0, 0.5074], ["O", "3a", 0, 0, 0.9235]], "relaxed_in": "r²SCAN", "starting_structure": "a calculated one from the Materials Project"}, "ground_state": {"method": "r²SCAN", "program": "our DFT code", "energy_above_hull_meV_per_atom": 22, "magnetic_order": "none"}, "notes_on_the_results": {"notes": ["Aligned by the mean electrostatic potential, HSE06's valence-band top lies 0.96 eV below r²SCAN's, and its conduction-band bottom 0.29 eV above r²SCAN's, whose gap is 1.76 eV with the supercell's settings. Unless it is said below, a deep level stays put while those edges move, so its depth changes by that edge's shift.", "With r²SCAN, VASP also relaxed the states that are stable or nearly so in a larger supercell, of 175 atoms whose images lie 12.8 Å apart, and corrected them likewise. That changed their energies by −0.03 eV at +3, +0.03 eV at +2, +0.07 eV at +1, −0.11 eV at 0 with the hole trapped and −0.08 eV at −1. The results include those changes, while the structures, the relaxation that follows a capture and any other state's energy are the first cell's. Counting from the valence-band top, the first cell alone gave (+3/+2) at 0.13 eV; (+2/+1) at 0.84 eV; (+1/−1) at 0.97 eV.", "The level (+2/0) takes more than one electron at once, but there the charge +1 lies 0.03 eV higher, so near that a negative U isn't shown. At the level (0/−1) the hole is localised on a single O (one with 1 Ga and 2 In neighbours). Its energy is taken from the orbital that it empties, in the distorted cell with that orbital filled, since r²SCAN would spread it out, and moves with the valence-band top from r²SCAN to HSE06.", "At a charge of −1, it has 3 O at 1.66 Å, where In had 6 O at 2.19 Å (of which 3 O are now 2.75 to 2.78 Å away), and lies 0.7 Å off the site. At a charge of +2, with one unpaired electron and 79% of the atoms' spin on two O, it has 4 O at 1.63 to 1.68 Å, where In had 6 O at 2.19 Å (of which 2 O are now 2.57 to 2.91 Å away), and lies 0.7 Å off the site, and one O atom has moved 1.6 Å towards the defect's site, and two O have formed a bond of 1.46 Å. At a charge of +3, it has 4 O at 1.61 to 1.71 Å, where In had 6 O at 2.19 Å (of which 2 O are now 2.61 to 2.65 Å away), and lies 0.8 Å off the site, and one O atom has moved 1.8 Å towards the defect's site, and two O have formed a bond of 1.47 Å. At a charge of 0 the defect has the localised hole. 78% of its orbital is on one O. The O's bond to Ga, of 1.87 Å, lengthens by 0.11 Å, and its 2 bonds to In, of 2.11 Å, lengthen by 0.11 Å.", "These energies put the crystal 22 meV per atom above its competing phases of other formulas, which is within the functional's error, so it is taken as level with them, which narrows the chemical potentials' range or fixes them.", "At a charge of 0 the defect can capture an electron from the conduction-band bottom, which frees 2.03 eV. The atoms then move, by 2.5 amu^½ Å in mass-weighted distance, and give 1.00 eV to phonons, so the emission peaks at 1.03 eV. Of that relaxation, 0.36 eV is the correction for the cell's size, mostly for the ions' polarisation beyond it. The motion and its forces are only those within the cell. By the forces that set off that motion, the phonons' mean energy is 51 meV, and so the Huang–Rhys factor is 20. That makes the band 0.53 eV wide at half its height in the cold, and 0.61 eV at 300 K. The two states' parabolas cross 0.26 eV up, which is the classical barrier to capture without light. Any error in HSE06's gap passes into these energies. Stiff modes rule the phonons' mean energy, so the Huang–Rhys factor is a lower bound. In our tests in GaN, this method's emission peaks were 0.15 to 0.9 eV too low.", "That near the valence-band top, and at so high a charge, (+3/+2) may not lie in the gap at all, given the error of the correction for the cell's size.", "By this method a hole also traps itself in the perfect crystal, by perhaps 0.25 eV, so no more than the rest of its depth binds it to the defect.", "The level (+3/+2) lies inside r²SCAN's own valence band, and would leave the gap if it moved with that edge to HSE06's. By this method, the last hole at a charge of +3 is bound hardly more deeply, if at all, than one that traps itself in the perfect crystal, which gains perhaps 0.25 eV with its self-interaction avoided. So it may belong or pass to the host, and that charge may not be stable. This Be has no valence electron left to give once the defect's charge is −1, so at +3 the further holes are on the host's atoms. Only the nearest neighbours are listed, so longer bonds may be left out. HSE06 often makes so wide a gap too narrow, by a few tenths of an eV or, in the widest, by over 2 eV, so levels may lie further from one edge or both than is given, and one just inside the true gap may be missed. The edges' error also passes into the formation energies of charged states, and of those with a shallow or localised carrier.", "The functionals r²SCAN, HSE06 and DD-RSH-CAM agree that this defect can turn positive (a donor level) or negative (an acceptor level), but not on its charges: in r²SCAN it is stable at a charge of +3, +2, 0 and −1; in HSE06 at +3, +2, +1 and −1; in DD-RSH-CAM at +3, +2, +1, 0 and −1. A level counts here however deep it is, and needn't dope the crystal. Further charges may be stable in r²SCAN. Of the levels that can be compared, (+3/+2) differs most: r²SCAN, HSE06 and DD-RSH-CAM put it 6%, 17% and 36% of the way up their gaps, and differ by 30% of the gap. These results aren't independent: each hybrid starts from r²SCAN's structures and spins and tries no other charge, and r²SCAN takes HSE06's band edges.", "Across a series of dopants on In's site in this crystal, r²SCAN, HSE06 and DD-RSH-CAM only partly agree on the trend of the levels that all three give as values. Among 10 dopants, 23 pairs of those levels have the same charges and lie at least 5% of the gap apart in some functional, and all three put 18 of these pairs in the same order. That leaves out any level that one of them doesn't settle, on which they may agree less. On whether a dopant can turn positive, negative, both or neither anywhere in the gap, they agree for 10 of the 11 whose stable charges all three give."]}, "run_times": {"this_property": ["Our DFT code, r²SCAN single point (7 atoms, 121 k-points): 4 s on 4 vCPUs (AMD EPYC).", "Our DFT code, HSE06 single point with band energies (7 atoms, 121 k-points, bands at 3 k-points): 31 s on 16 vCPUs (AMD EPYC).", "Our DFT code, r²SCAN single point with band energies (7 atoms, 432 k-points, bands at 4 k-points): 5 s on 4 vCPUs (AMD EPYC).", "Our DFT code, r²SCAN DFPT Γ-point phonons, permittivity and Born charges with their ground state (7 atoms, 256 k-points, further k-points of its own for the field's response): 15 s on 16 vCPUs (AMD EPYC).", "pydefect, finite-size charge corrections, 39 runs: 2 to 5 s each on 4 vCPUs, summing to 94 s.", "Its runs, timed or not, include those on the perfect crystal, and any on an element, but not those behind its hull of competing phases."]}}